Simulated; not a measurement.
{"formula": "Sr3SeO6", "space_group": "R-3", "property": "relaxed structure and formation energy", "method": {"name": "r²SCAN", "program": "dft", "known_error": "On oxides and halides in our tests, it missed measured formation enthalpies by 0.07 eV per atom and volumes by 1% on average. Its competing phases and elements may have used any of our builds. Put on one zero, their energies agreed within 0.13 meV per atom in nine of ten, but about one magnetic run in fifty ended in another state."}, "notes": ["A learned potential took the relaxation's first steps, and DFT finished it. No distortion of lower symmetry was looked for, except any that an order of spins or orbitals brings, so the crystal may be unstable against one.", "The hull is built from a list of measured and predicted phases of these elements, in the same method. Most of those were relaxed by a learned potential and then loosely by DFT, which in a few left the potential's cell as it was.", "A label such as Sr1 counts that element's sites, in the structure's order.", "The formation energy is relative to fcc Sr (ferromagnetic in r²SCAN, unlike the real metal; the moments lower that metal by about 8 meV per Sr atom), trigonal Se and O₂ molecules.", "The gap in r²SCAN is typically 20 to 30% too narrow, by our tests."], "structure": {"cell": {"a": 5.89, "c": 13.82}, "sites": [["Sr", "3a", 0, 0, 0], ["Sr", "6c", 0, 0, 0.2571], ["Se", "3b", 0, 0, 0.5], ["O", "18f", 0.0551, 0.4578, 0.2422]], "relaxed_in": "r²SCAN", "before_relaxation": {"source": "a calculated one, made by putting other elements into a structure from the Materials Project or the Crystallography Open Database and relaxing it with the learned potential PET-OMat", "space_group": "R-3", "cell": {"a": 5.965, "c": 13.963}, "sites": [["Sr", "3a", 0, 0, 0], ["Sr", "6c", 0, 0, 0.259], ["Se", "3b", 0, 0, 0.5], ["O", "18f", 0.0556, 0.4526, 0.2429]]}}, "values": {"formation_energy_eV_per_atom": -2.288, "energy_above_hull_meV_per_atom": 30, "cohesive_energy_eV_per_atom": 4.78, "band_gap_eV": 3.57, "gap_is_direct": false, "least_direct_gap_eV": 3.69, "density_g_per_cm3": 5.25, "volume_Å3_per_atom": 13.84, "magnetic_order": "none", "dimensions_of_bonding": 3, "is_polar": false, "nearest_neighbours_Å": {"Se–O": 1.81, "Sr–O": 2.38}, "neighbours": {"Sr1": "6 O at 2.38 Å [SrO₆ octahedron, angles 85 to 95°]", "Sr2": "9 O (3 at 2.56, 3 at 2.74 and 3 at 3.06 Å) [3 more O at 3.37 Å]", "Se": "6 O at 1.81 Å [SeO₆ octahedron]", "O": "1 Se at 1.81 Å and 4 Sr at 2.38 to 3.06 Å"}, "shortest_distances_of_other_pairs_Å": {"Sr–Se": 3.36, "Sr–Sr": 3.55}, "lowest_mixture_of_other_formulas": [{"formula": "SrSeO4", "space_group": "P2_1/c", "share_of_atoms": 0.6, "formation_energy_eV_per_atom": -1.856, "structure_is_from": "the Materials Project"}, {"formula": "SrO", "space_group": "Fm-3m", "share_of_atoms": 0.4, "formation_energy_eV_per_atom": -2.976, "structure_is_from": "the Materials Project"}], "energy_above_that_mixture_meV_per_atom": 16}, "notes_on_the_results": {"notes": ["Through its 6 O, Sr1 shares faces with 2 Sr, edges with 6 Sr, and corners with 6 Se. Through its 9 O, Sr2 shares faces with 1 Sr and 1 Se, edges with 9 Sr and 3 Se, and corners with 6 Sr. Through its 6 O, Se shares faces with 2 Sr, edges with 6 Sr, and corners with 6 Sr.", "The crystal lies 30 meV per atom above another structure of this formula, one built by analogy with a form of Sr₃WO₆, in space group Cc. That structure has a formation energy of −2.318 eV per atom and 13.5 Å³ per atom, and is listed with 60 atoms in its primitive cell. On its own mesh of k-points, that structure's gap is 3.2 eV in r²SCAN.", "No moments survive from a start with parallel spins.", "The band gap is indirect, from the zone-boundary point k = (0.5, 0, 0.5) to Γ. The least direct gap lies at the zone-boundary point k = (0, 0.5, 1). Here k is in the reciprocal axes of the conventional cell."]}, "run_times": {"relaxation_and_ground_state": ["The learned potential PET-MAD, first guess at the structure, which DFT may not use (10 atoms): 16 s on 4 vCPUs (AMD EPYC).", "r²SCAN single point, 2 runs (10 atoms): 6 s (4×4×4 k-mesh, spin-polarised) and 13 s (7×7×7 k-mesh) on 4 vCPUs (Intel Xeon 6975P-C).", "r²SCAN relaxation (10 atoms, 4×4×4 k-mesh, 5 steps): 5 s on 4 vCPUs (Intel Xeon 6975P-C).", "r²SCAN single point with band energies (10 atoms, 4×4×4 k-mesh, bands at 81 k-points): 2 s on one H100 GPU.", "r²SCAN single point with band energies (10 atoms, 4×4×4 k-mesh, bands at 47 k-points): 12 s on 4 vCPUs (Intel Xeon Platinum 8488C).", "Together these used 3.5 vCPU-minutes and 2 s of an H100."]}}